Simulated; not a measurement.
{"formula": "C4H16ClN8NpO6", "space_group": "C2/c", "property": "refractive index and optical absorption", "method": {"name": "r²SCAN+rVV10 by independent particles, moved to HSE06's gap, without excitons, local fields, phonons or spin–orbit coupling", "program": "dft", "known_error": "We have no test on magnets, and in our tests on 54 other crystals with direct gaps over 1.2 eV, it missed the refractive index measured below the gap by 3% on average."}, "notes": ["Spin–orbit coupling, which is left out, splits a partly filled f shell, and may change the gap and this spectrum markedly.", "The onsets share the error of HSE06's gap. We have no test on such magnets, and in our tests on four magnetic dioxides of actinides HSE06 missed the measured gap by 0.3 eV on average.", "Coordinates of k are in the reciprocal axes of the conventional cell.", "The remaining notes are on the crystal's structure and ground state.", "A partly filled 5f shell has several states in r²SCAN, and a calculation can end in one that is up to 0.1 eV per atom above the lowest, with another gap and another ranking of the magnetic orders.", "The ground state's moments on neptunium are the spins alone, without the orbital moments that spin–orbit coupling brings. The real moments on neptunium, and their order, may be quite different, or they may vanish.", "r²SCAN puts the filled 5f levels of neptunium too high and the empty ones too low, so the real gap may be much wider than r²SCAN's.", "With spin–orbit coupling a gap in r²SCAN+rVV10 is usually too narrow, so it needn't be nearer the real one than the gap without.", "r²SCAN+rVV10 can choose the wrong magnetic order, or give one to a crystal that really has none."], "caution": "Some of these results are doubtful; see the notes after them.", "structure": {"cell": {"a": 10.144, "b": 12.137, "c": 11.448, "beta": 101.53}, "sites": [["Np", "4e", 0, 0.216, 0.25], ["C", "8f", 0.0762, 0.3397, 0.9964], ["C", "8f", 0.1209, 0.0353, 0.6718], ["O", "8f", 0.0567, 0.0537, 0.1452], ["O", "8f", 0.1096, 0.2744, 0.0837], ["O", "8f", 0.1641, 0.2149, 0.3512], ["N", "8f", 0.0512, 0.3725, 0.5405], ["N", "8f", 0.1337, 0.1068, 0.586], ["N", "8f", 0.1701, 0.3792, 0.9396], ["N", "8f", 0.1772, 0.0597, 0.7851], ["H", "8f", 0.0747, 0.4271, 0.6082], ["H", "8f", 0.0752, 0.0942, 0.5044], ["H", "8f", 0.1205, 0.3521, 0.4922], ["H", "8f", 0.1401, 0.4294, 0.8684], ["H", "8f", 0.1743, 0.0023, 0.848], ["H", "8f", 0.1827, 0.1794, 0.6052], ["H", "8f", 0.2399, 0.1247, 0.8063], ["H", "8f", 0.2575, 0.337, 0.9453], ["Cl", "4e", 0, 0.4513, 0.25]], "relaxed_in": "r²SCAN+rVV10", "starting_structure": "a measured one from the Crystallography Open Database"}, "values": {"refractive_index_at_long_wavelengths": 1.61, "electronic_permittivity": 2.61, "refractive_index_at_589_nm": 1.63, "refractive_index_at_589_nm_by_polarisation": {"at 36° from c": 1.59, "along b": 1.6, "at 47° from a": 1.69}, "birefringence_at_long_wavelengths": 0.096, "birefringence_at_589_nm": 0.098, "abbe_number": 61, "onset_of_direct_absorption_at_1_per_μm_eV": 6.17, "onset_above_band_gap_eV": 1.93, "onset_of_direct_absorption_at_10_per_μm_eV": 7.79, "direct_absorption_at_589_nm_per_μm": 0, "efficiency_of_an_ideal_solar_cell_0.5_μm_thick_by_direct_absorption_percent": 0.0}, "ground_state": {"method": "r²SCAN+rVV10", "program": "dft", "energy_above_hull_meV_per_atom": 26, "magnetic_order": "ferromagnetic", "kind_of_order_is_decided_in_this_method": false}, "notes_on_the_results": {"notes": ["Every transition is moved up by 2.21 eV, which makes the least direct gap 4.24 eV, as in HSE06. That is also its band gap.", "The transition across r²SCAN+rVV10's least direct gap, at the zone-boundary point k = (0.5, 0.5, 0), is forbidden or nearly so: its Kane energy 2|p|²/m is under 0.01 eV. No transition at that point up to 3.0 eV higher has a mean Kane energy of 1 eV.", "Direct absorption that is under 1 per μm, but can still matter in a thick piece, begins at the least direct gap of 4.24 eV.", "Some polarisation reaches 1 per μm at 4.25 eV, but from 4.30 to 6.14 eV none does, and only at 6.75 eV do they all. The first polarisation lies along c and the last at 35° from a, 69° apart. In between, the strongest absorption falls back to 0.00 per μm, at 4.44 eV.", "Up to 11 eV, the mean ε₂, smoothed by 0.1 eV, has peaks of 4.6 at 9.0 eV and 2.9 at 9.8 eV.", "The shift exceeds the gap that it corrects, so the strength of the absorption near the edge is uncertain. Where that absorption is strong, the index is uncertain too, even at long wavelengths. In a magnet one shift for all transitions is crude, and those within an ion's own shell, which colour many such crystals, are missing. With Np, spin–orbit coupling could lower the edge by anything from almost nothing to about 1.2 eV, and no value from this spectrum is corrected for that. If p, d or f levels of Np form a band edge, spin–orbit coupling mixes them, which can brighten a weak or forbidden transition, though not one that parity forbids, and can shrink the spread between polarisations. r²SCAN+rVV10 misplaces the f levels of Np, so the transitions from or to them are unreliable.", "A weaker band lies below the main absorption, and the onset at 1 per μm may be either's.", "The remaining notes are on the crystal's structure and ground state.", "Its volume ends 5% smaller than in the measured structure from which it began. The calculation leaves out thermal and zero-point expansion.", "The magnetic order is undecided, since the lowest states are too close to rank with confidence.", "The magnetic order is in doubt, since the runs that ranked the orders may have filled the orbitals differently."]}, "run_times": {"this_property": ["HSE06 single point with band energies, 2 runs (72 atoms, 12 k-points, bands at 4 k-points, spin-polarised): 4.8 to 11 min each on 32 vCPUs.", "PBEsol+U single point, 2 runs (72 atoms, 9 k-points, spin-polarised): 16 to 24 s each on 16 vCPUs (AMD EPYC).", "PBEsol+U search for the lowest filling of the orbitals (72 atoms, 9 k-points, spin-polarised, light settings): 2.7 min on 16 vCPUs (AMD EPYC).", "r²SCAN+rVV10 single point with independent-particle optics, 2 runs (72 atoms, 63 k-points, spin-polarised): 1.9 min (1 k-point for the optics, 117 empty bands) and 44 min (194 empty bands, k·p interpolation between the k-points) on 16 vCPUs (AMD EPYC).", "Together these used 22 vCPU-hours."]}}